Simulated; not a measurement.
{"step": "TaNBr3* → TaBr3* + N*", "face": "ε-TaN(10-11)", "about": "Part of a network of reactions for the thermal atomic layer deposition of TaN on itself. The slab was cut from the crystal at rev-vdW-DF2's lattice (a = 5.210, c = 2.913 Å), and is 9.2 Å thick, with its lowest 58% of atoms held and N outermost. In rev-vdW-DF2 it had the lowest surface energy of 12 endings with the film's own formula, of 4 low-index faces that aren't polar, each in its smallest cell. In rev-vdW-DF2's tests of this slab with Cl, CO and an adatom, a finer k-mesh than the energies' moved an energy of adsorption by up to 0.02 eV (0.7%), a wider cell (where the site was the same) by 0.006 eV (0.3%), and more held layers by 0.03 eV (1.1%), where the percentages are of those energies' mean size. Vibrations are taken on a rigid slab, so by the reduced mass the stretch of a bond to one of its N, other than H's, can be a quarter or more too low. The film is taken to be this form of the crystal, though it may grow in another, or be amorphous.", "method": "Plane-wave PAW DFT in our DFT code. rev-vdW-DF2 made the structures and vibrations, from starts that learned potentials proposed, and r²SCAN+rVV10, optB88-vdW and RPBE are single points on those structures. optB88-vdW is close kin to rev-vdW-DF2, so their agreement shows little, and RPBE has no dispersion, so it binds large fragments too weakly. A star marks what is adsorbed. Each fragment is alone in its cell on a clean face, where a film that grows is crowded and rough. Energies are electronic, with no zero-point energy unless they say so. The slab is Ta48N48, with its lowest 56 atoms held, in a cell of 1.12 nm² by 25 Å, with a dipole correction. Its k-mesh is 2×2 shifted for structures and 3×3 shifted for energies, which are extrapolated from a Gaussian smearing of 0.2 eV. Each energy had a search for lower electronic states. rev-vdW-DF2's also tested for a magnet, and the other methods have spin only where it found one. Wavenumbers are with the slab held still, so by the reduced mass the stretch of a bond to one of its atoms is too low, by up to about half where that atom is much the lighter. Reactants and products are each at their lowest found, and apart, from runs that aren't among those timed here. Atoms count as bonded within 1.22 times the sum of their covalent radii plus 0.1 Å, and hollows of different stacking aren't told apart.", "search": "The learned potential PET-MAD began 18 scans and 40 guesses with the bonds half made, and refined the lowest, which it also tried at 24 other places. Another learned potential climbed from 32 copies of the lowest tops. DFT tried 2 of the lowest paths, and a lower one may exist. Moves between sites and conformers are taken to be faster than the step. One calculator jumped between all these structures, which is the likely cause of any warning on its trajectory's energy.", "known_errors": ["Against 15 barriers of small molecules on Ru, Rh, Ir and NiAl, derived from measurements (three are those of functionals that match molecular beams, one of them RPBE), the mean absolute error was 0.41 eV (46% of the mean size) in rev-vdW-DF2, 0.50 (55%) in r²SCAN+rVV10, 0.35 (39%) in optB88-vdW and 0.16 (18%) in RPBE. On average rev-vdW-DF2 put the 7 from the gas 0.56 eV (77%) too low, the 5 splittings on the surface 0.29 eV (31%) too low and the 3 recombinations 0.28 eV (22%) too high. In rev-vdW-DF2, 29 differences between them of over 0.2 eV (0.87 on average) were 58% off, and 86% had the right sign. So rev-vdW-DF2 missed our pass mark (0.2 eV and 25%, with differences under 50% off and 85% right in sign). RPBE met it. Trends between faces are barely tested. No measured case had a halogen, a precursor or a large ligand, or was on Mo or a silicide.", "In all 26 whole reactions that were checked against tabulated enthalpies (of metal halides, carbonyls and RuO₄), all four methods put the way from the gaseous precursor to the film too far uphill, by a mean 1.6 to 1.9 eV a molecule (47% to 57% of the mean size). Their spread doesn't show this error, and how it's shared among the steps is unknown.", "A random 162 steps were searched again on PET-MAD alone, about three times as hard and from another seed. In rev-vdW-DF2 its top was over 0.1 eV lower (about 14% of a typical barrier) in 24, and that much higher in 11. Only 10 of the lower ones were converged saddles that lead to the products, and those were at most 0.5 eV lower.", "As a test of the program alone, VASP made r²SCAN+rVV10 single points on the same structures for 1099 steps of smaller fragments without spin. Its barriers differed from our DFT code's by a mean 0.004 eV (0.6% of their mean size), and by at most 0.03."], "outcome": "The top is a saddle that was converged on DFT's forces, with a negative curvature along its mode. DFT relaxations from its two sides gave the structures before and after it. Those could stop at 0.05 eV/Å, so either may be a shelf and no true minimum.", "top_above_the_reactants_eV": {"rev-vdW-DF2": 1.7, "r²SCAN+rVV10": 1.85, "optB88-vdW": 1.71, "RPBE": 1.75, "range": "0.15 eV, 9% of their mean size (0.15 eV without RPBE)"}, "reaction_energy_eV": {"rev-vdW-DF2": 0.87, "r²SCAN+rVV10": 0.95, "optB88-vdW": 0.91, "RPBE": 1.14, "range": "0.27 eV, 28% of their mean size (0.08 eV without RPBE)", "signs": "agree"}, "rates": {"about": "By transition-state theory, at kT/h over the highest in free energy of the top and the two sides, with no tunnelling, diffusion or count of equivalent paths. Where two fragments meet, a constant is per site, and is to be multiplied by both coverages. The adsorbate's atoms vibrate harmonically on a rigid slab, with imaginary modes and those under 50 cm⁻¹ raised to that, which understates the entropy of what is loosely bound.", "°C": [200, 300, 400], "forward": {"rev-vdW-DF2_zero_point_change_to_the_top_eV": -0.03, "rev-vdW-DF2_prefactor_over_the_top_at_300_°C_per_s": "4.3e+12", "log10_rate_constant_per_s": {"rev-vdW-DF2": [-5.2, -2.0, 0.2], "r²SCAN+rVV10": [-6.8, -3.4, -1.0], "optB88-vdW": [-5.3, -2.1, 0.1], "RPBE": [-5.7, -2.5, -0.2], "range": [1.6, 1.4, 1.2], "range_without_RPBE": [1.6, 1.4, 1.2]}}, "backward": {"rev-vdW-DF2_zero_point_change_to_the_top_eV": -0.01, "rev-vdW-DF2_prefactor_over_the_top_at_300_°C_per_s": "4.9e+12", "log10_rate_constant_per_s": {"rev-vdW-DF2": [3.9, 5.5, 6.6], "r²SCAN+rVV10": [3.1, 4.8, 6.0], "optB88-vdW": [4.3, 5.7, 6.8], "RPBE": [6.3, 7.4, 8.2], "range": [3.2, 2.6, 2.2], "range_without_RPBE": [1.2, 0.9, 0.8]}}}, "in_rev-vdW-DF2": {"apart": {"TaNBr3*": "Ta to 1 N and 2 Ta; Br to 1 Ta (×2); N to 2 Ta", "TaBr3*": "Ta to 2 N and 5 Ta; Br to 2 Ta; Br to 1 Ta (×2)", "N*": "N to 3 Ta"}, "along_the_path": {"before": {"eV_against_the_top_on_the_structures_mesh": -1.64, "parting_Ta1–N5_Å": 1.9, "bonded": "Ta to 2 N and 4 Ta; Br to 2 Ta (×2); N to 2 Ta"}, "top": {"eV_against_the_top_on_the_structures_mesh": 0.0, "parting_Ta1–N5_Å": 3.47, "bonded": "Ta to 2 N and 3 Ta; Br to 1 Ta (×2); N to 3 Ta"}, "after": {"eV_against_the_top_on_the_structures_mesh": -0.01, "parting_Ta1–N5_Å": 3.67, "bonded": "Ta to 2 N and 3 Ta; Br to 1 Ta (×2); N to 3 Ta"}}, "at_the_top": {"bonds_to_the_slab_Å": {"Ta1–N(s)": [2.0, 2.23], "Ta1–Ta(s)": [2.96, 2.97, 3.04], "Br3–Ta(s)": [2.69], "Br4–Ta(s)": [2.83], "N5–Ta(s)": [1.97, 2.19, 2.31]}, "own_bonds_Å": {"Ta1–Br2": 2.49, "Ta1–Br3": 2.62, "Ta1–Br4": 2.65}, "bader_charge_e": -1.3, "bader_charges_e": {"Ta1": 1.7, "Br2": -0.53, "Br3": -0.53, "Br4": -0.55, "N5": -1.39}, "work_function_eV": {"clean": 4.28, "with_it": 5.05}, "d_band_centre_of_the_bonded_atoms_when_clean_eV": 0.92, "largest_move_of_a_slab_atom_Å": 0.23, "wavenumbers_cm-1": "24 28 49 54 74 100 112 115 129 140 181 190 233 401 607", "structure_Å": "Ta1 0.00 0.00 1.16; Br2 -0.90 -0.70 3.38; Br3 2.38 -0.87 1.84; Br4 0.54 2.48 1.93; N5 -3.13 1.28 0.38; Ta(s) -1.83 0.53 -1.21; Ta(s) 0.18 -2.13 -0.90; N(s) 0.26 1.05 -0.79; Ta(s) 2.41 0.47 -0.49; N(s) -1.32 -1.11 0.13; Ta(s) 0.19 3.13 -0.80; Ta(s) -5.03 0.56 -0.73; Ta(s) -3.07 3.05 -0.47"}}, "doubts": ["Some of these results are doubtful; see the notes after them."], "notes_on_the_results": {"doubts": ["On a rigid slab the saddle has no imaginary mode, so its lowest one is left out of the rates."]}, "run_times": ["a search for a fragment's poses with the learned potential PET-MAD (101 atoms): 716 s on 16 vCPUs (Intel Xeon).", "a search for a step's saddles with the learned potential PET-MAD (101 atoms): 1,667 s on 16 vCPUs (Intel Xeon).", "rev-vdW-DF2 search for a saddle and its ends in our DFT code, with the learned potential PET-MAD choosing the steps, 2 runs (101 atoms): 709 to 2,230 s each on 16 vCPUs (AMD EPYC, Intel Xeon).", "rev-vdW-DF2 relaxation of a slab in our DFT code (96 atoms): 72 s on 16 vCPUs (AMD EPYC).", "rev-vdW-DF2 single point on a slab in our DFT code, with a search for lower electronic states, 3 runs (96 to 101 atoms): 51 to 1,028 s each on 16 vCPUs (AMD EPYC, Intel Xeon).", "r²SCAN+rVV10 single point on a slab in our DFT code, with a search for lower electronic states, 2 runs (96 to 101 atoms): 468 to 514 s each on 16 vCPUs (Intel Xeon).", "optB88-vdW single point on a slab in our DFT code, with a search for lower electronic states, 2 runs (96 to 101 atoms): 78 to 116 s each on 16 vCPUs (AMD EPYC).", "RPBE single point on a slab in our DFT code, with a search for lower electronic states, 2 runs (96 to 101 atoms): 106 to 153 s each on 16 vCPUs (AMD EPYC, Intel Xeon).", "searches for saddles and their ends with a learned potential, and not DFT (101 atoms): 16 s on one shared H100.", "rev-vdW-DF2 force constants of an adsorbate by finite differences in our DFT code (101 atoms): 2,150 s on 16 vCPUs (Intel Xeon)."]}